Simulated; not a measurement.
{"formula": "Y3GaO6", "space_group": "Cmc2_1", "property": "Pockels effect", "method": {"name": "r²SCAN perturbation theory for χ⁽²⁾, the Raman tensors, the Born charges and the vibrations at Γ, in a clamped cell at 0 K and at low optical frequency", "program": "The DFT code, with our own scripts for combining those by Veithen, Gonze and Ghosez's formula", "known_error": "In our tests on ten bulk crystals with gaps over 1.5 eV in r²SCAN, a main entry was typically 16% from the measured one and 0.6 to 1.3 times it, but three or four times off against films of AlN and GaN, and other entries were rougher."}, "notes": ["r is in Voigt's notation, with x, y and z along a, b and c. Symmetry gives the entries that aren't listed, and all change sign in the inverted crystal.", "Each largest value is over all polarisations of the light and directions of the field. The field's sense, which isn't given, is the one that makes r positive, and its parts' signs follow that.", "A field E changes the refractive index n by −n³rE/2.", "The remaining notes are on the crystal's structure and ground state.", "The gap in r²SCAN is typically 20 to 30% too narrow, by our tests."], "structure": {"cell": {"a": 8.845, "b": 11.095, "c": 5.403}, "sites": [["Y", "4a", 0, 0.1023, 0], ["Y", "8b", 0.1933, 0.3946, 0.0467], ["Ga", "4a", 0, 0.3068, 0.5786], ["O", "4a", 0, 0.2849, 0.2421], ["O", "4a", 0, 0.4601, 0.7219], ["O", "8b", 0.1575, 0.2361, 0.7565], ["O", "8b", 0.1604, 0.0167, 0.2742]], "relaxed_in": "r²SCAN", "starting_structure": "a calculated one from the Materials Project"}, "values": {"largest_r_pm_per_V": 1.77, "largest_n3r_pm_per_V": 13.8, "largest_n3r_over_the_permittivity_along_the_field_pm_per_V": 1.03, "of_the_largest_r": {"light_polarised": "along c", "field": "along c", "electrons_part_pm_per_V": 0.43, "ions_part_pm_per_V": 1.34, "clamped_permittivity_along_the_field": 13.4, "vibrations_that_give_most": [{"frequency_cm-1": 183, "part_pm_per_V": 0.86, "kinetic_energy": "50% on O, 35% on Y and 15% on Ga"}, {"frequency_cm-1": 417, "part_pm_per_V": 0.49, "kinetic_energy": "96% on O"}, {"frequency_cm-1": 365, "part_pm_per_V": 0.48, "kinetic_energy": "86% on O"}]}, "r_pm_per_V": {"r33": 1.77, "r23": -1.12, "r51": -0.9, "r13": -0.82, "r42": -0.65}, "electrons_parts_pm_per_V": {"r33": 0.43, "r23": -0.23, "r51": -0.28, "r13": -0.28, "r42": -0.22}, "ions_parts_pm_per_V": {"r33": 1.34, "r23": -0.88, "r51": -0.63, "r13": -0.53, "r42": -0.42}, "refractive_indices_for_light_polarised": {"along a": 1.95, "along b": 1.946, "along c": 1.985}}, "ground_state": {"method": "r²SCAN", "program": "dft", "energy_above_hull_meV_per_atom": 1, "magnetic_order": "none"}, "notes_on_the_results": {"notes": ["The electrons' response keeps r²SCAN's own gap, which is about 4.4 eV on its k-mesh, though a mesh can miss the band edges. The cell is clamped, as above its acoustic resonances, so the part that a piezoelectric strain adds is left out.", "The product n³r is largest for about the same light and field as r.", "The ratio of n³r to the clamped permittivity along the field is largest for about the same light and field as r."]}, "run_times": {"this_property": ["r²SCAN DFPT Raman tensors and χ⁽²⁾ with their ground state (20 atoms, 3×3×3 k-mesh, 96-point k-mesh for the field's response in a reduced basis): 12 min on 16 vCPUs (Intel Xeon).", "r²SCAN DFPT Γ-point phonons, permittivity and Born charges with their ground state (20 atoms, 48 k-points, 96-point k-mesh for the field's response in a reduced basis): 5.2 min on 16 vCPUs (AMD EPYC).", "Together these used 4.6 vCPU-hours."]}}